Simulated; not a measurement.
{"formula": "Ag10Si3S11", "space_group": "P-1", "property": "point defect", "of": {"defect": "Cr on Ag's site", "site": ["Ag", "2i", 0.0087, 0.2668, 0.3129]}, "method": {"name": "DD-RSH-CAM supercell at one k-point, with the atoms held where r²SCAN left them after a search in PBEsol, and corrected for its size", "program": "Our DFT code for the hybrid's energies, with VASP 6.6.1 for the search and the defect's orbitals, our DFT code for the band gap and the permittivities, and pydefect 0.10.1 for the correction", "known_error": "Only four levels of V to Ni in semiconductors were checked, which were 0.5 eV from measured ones on average and up to 1.2. Those checks against measurement, and any on this hybrid's levels in the notes, took its energies from VASP, and weren't repeated with our DFT code's, which are used here."}, "notes": ["Where Cr has a partly filled d or f shell, its levels are less sure, since its structures and spins come from semilocal functionals, and a hybrid too can misplace such a shell.", "Only the nearest neighbours are listed, so longer bonds may be left out.", "The remaining notes are on the crystal's structure and ground state.", "r²SCAN puts Cu's and Ag's filled d levels too high, so such a compound's gap is typically 0.6 to 1.1 eV too narrow, and can close."], "caution": "The crystal's structure or ground state is in some doubt; see the notes after the results.", "structure": {"cell": {"a": 6.433, "b": 12.389, "c": 13.569, "alpha": 68.7, "beta": 80.06, "gamma": 79.15}, "sites": [["Ag", "2i", 0.0087, 0.2668, 0.3129], ["Ag", "2i", 0.0588, 0.687, 0.4706], ["Ag", "2i", 0.1143, 0.9625, 0.6534], ["Ag", "2i", 0.2051, 0.5852, 0.0357], ["Ag", "2i", 0.2349, 0.4007, 0.8316], ["Ag", "2i", 0.2864, 0.8375, 0.1225], ["Ag", "2i", 0.2851, 0.3615, 0.6297], ["Ag", "2i", 0.3278, 0.0234, 0.9009], ["Ag", "2i", 0.3916, 0.9674, 0.2989], ["Ag", "2i", 0.3367, 0.7308, 0.8108], ["Si", "2i", 0.1938, 0.1793, 0.0639], ["Si", "2i", 0.3024, 0.5137, 0.3021], ["Si", "2i", 0.4845, 0.2094, 0.4604], ["S", "2i", 0.0168, 0.5258, 0.6647], ["S", "2i", 0.0312, 0.3285, 0.1049], ["S", "2i", 0.1053, 0.0175, 0.1782], ["S", "2i", 0.1111, 0.2021, 0.911], ["S", "2i", 0.1945, 0.8639, 0.5141], ["S", "2i", 0.285, 0.1564, 0.609], ["S", "2i", 0.3232, 0.6796, 0.3084], ["S", "2i", 0.3954, 0.1718, 0.3365], ["S", "2i", 0.4704, 0.4962, 0.1577], ["S", "2i", 0.4705, 0.8186, 0.9456], ["S", "2i", 0.4819, 0.3963, 0.4295]], "relaxed_in": "r²SCAN", "starting_structure": "a calculated one from the Materials Project"}, "values": {"host_band_gap_eV": 2.42, "stable_charges": [1, 0], "transition_levels": [{"charges": "+1/0", "above_valence_band_eV": 1.89, "below_conduction_band_eV": 0.53}]}, "ground_state": {"method": "r²SCAN", "program": "our DFT code", "energy_above_hull_meV_per_atom": 0, "magnetic_order": "none"}, "notes_on_the_results": {"notes": ["Charges from +5 to −1 were calculated, in a supercell of 96 atoms whose images lie 12.8 Å apart. There, at one mean-value k-point, away from Γ, VASP relaxed 42 defect structures with PBEsol, and then, with r²SCAN, the best at each charge that the defect held. A relaxation stops, often at its first step in the second functional, once it is predicted to gain under 4 meV more in the first or 8 meV in the second, and that gain is counted. One that runs out of steps may have up to 50 meV left. The size correction (after Kumagai and Oba) uses a static permittivity of 11.3 to 14.7 by axis. Of three sites it is on the one that is lowest at a charge of +3, by 0.29 and 0.61 eV in PBEsol. Its other charges were started only there, and on another site its levels may differ. Of the ten sites that Ag has, only three were calculated.", "VASP then ran DD-RSH-CAM on five of the defect's structures and on the perfect cell, with the atoms held. Those are the states that were stable in r²SCAN or might become so, with any other spin that lay lowest in PBEsol but that neither of the two could hold, and the hybrid hasn't tested any other charge. The valence-band top is the perfect cell's highest level, moved by r²SCAN's step from its k-point to the true top, and the gap of 2.4 eV is DD-RSH-CAM's by our DFT code. DD-RSH-CAM's share of exact exchange falls from 100% at short range to 15% at long range, which is the inverse of the crystal's electronic permittivity, and is half way between at 0.4 Å. Our DFT code then ran each of VASP's DD-RSH-CAM supercells again, with its own PAW files, starting from VASP's spins, and sought no other spin. The hybrid's energies and forces, the potentials for its size corrections and the perfect cell's levels are all our DFT code's. VASP's runs give only the shapes and heights of the defect's orbitals, which decide whether a state counts, and the atoms' shares of the spin.", "As the Fermi level rises through the gap, the defect's charge goes from +1 to 0. (+1/0) lies 1.89 eV above the valence-band top and 0.53 eV below the conduction-band bottom. No negative state was found to be stable in the gap.", "Counting from the valence-band top, the study from r²SCAN's energies, in HSE06's gap of 2.0 eV, has (+2/+1) at 0.28 eV; (+1/0) at 1.25 eV. That puts (+2/+1) 1.73 eV and (+1/0) 0.76 eV below HSE06's conduction-band bottom.", "At a charge of +1, with four unpaired electrons and 97% of the atoms' spin on one Cr, it has 4 S at 2.39 to 2.56 Å and 2 Ag at 3.03 to 3.08 Å, where Ag had 4 S at 2.56 to 2.67 Å and 2 Ag at 2.95 to 3.00 Å. At a charge of 0, with five unpaired electrons and 94% of the atoms' spin on one Cr, it has 4 S at 2.49 to 2.56 Å and 2 Ag at 2.96 to 3.01 Å, where Ag had 4 S at 2.56 to 2.67 Å and 2 Ag at 2.95 to 3.00 Å.", "In DD-RSH-CAM some of the charge is in a band at a charge of +3 and −1, so those are left out.", "The remaining notes are on the crystal's structure and ground state.", "The crystal's relaxation moved far from the starting structure."]}, "run_times": {"this_property": ["Our DFT code, r²SCAN DFPT permittivity and Born charges with their ground state (48 atoms, 24 k-points, further k-points of its own for the field's response): 11 min on 16 vCPUs (Intel Xeon).", "Our DFT code, RPA@r²SCAN dielectric matrix at one q-point with its ground state (48 atoms, 2 k-points, 4,101 empty bands, 100 eV screening cutoff): 14 min on 16 vCPUs (Intel Xeon).", "Our DFT code, DD-RSH-CAM single point (48 atoms, 6 k-points): 4.3 min on 32 vCPUs (Intel Xeon).", "Our DFT code, DD-RSH-CAM's screened stand-in single point with band energies (48 atoms, 6 k-points, bands at 1 k-point): 5.6 min on 32 vCPUs (Intel Xeon).", "Our DFT code, r²SCAN single point (48 atoms, 12 k-points): 7 s on 16 vCPUs (AMD EPYC).", "Our DFT code, HSE06 single point with band energies (48 atoms, 6 k-points, bands at 1 k-point): 4.8 min on 32 vCPUs (Intel Xeon).", "Our DFT code, r²SCAN single point with band energies (48 atoms, 30 k-points, bands at 4 k-points): 61 s on 16 vCPUs (Intel Xeon).", "Our DFT code, r²SCAN DFPT Γ-point phonons, permittivity and Born charges with their ground state (48 atoms, 24 k-points, further k-points of its own for the field's response): 38 min on 16 vCPUs (Intel Xeon).", "Our DFT code, r²SCAN DFPT Γ-point phonons with their ground state (48 atoms, 72 k-points): 70 min on 16 vCPUs (Intel Xeon).", "pydefect, finite-size charge corrections, 51 runs: 2 to 4 s each on 4 vCPUs, summing to 2.0 min.", "pydefect, finite-size charge corrections, 4 runs: 2 to 4 s each on 16 vCPUs (AMD EPYC), summing to 12 s.", "Our DFT code, DD-RSH-CAM single point of a supercell, 6 runs (96 atoms, 1 k-point): from 15 min to 59 min (spin-polarised) on 4 vCPUs (Intel Xeon), summing to 3.8 h.", "Its runs, timed or not, include those on the perfect crystal, and the semilocal search for the defect's structures."]}}